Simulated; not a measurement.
{"formula": "CaC2", "space_group": "I4/mmm", "property": "Bader charges", "method": {"name": "r²SCAN, with Bader's analysis of the density", "program": "our DFT code", "known_error": "In our tests on over 100 crystals, our DFT code's and VASP's mean charges of an element differed by 0.01 e in the median, and by about 0.3 e at most, in perchlorates, where our DFT code's match a calculation with all the electrons."}, "notes": ["A Bader charge is not an oxidation state: in a salt it's usually smaller, and in an alloy it also counts how the atoms share the space.", "Our own script averages the atoms' charges, and gives any maximum of the density on a bond between two like atoms of a non-metal or metalloid to those atoms.", "The remaining notes are on the crystal's structure and ground state.", "The gap in r²SCAN is typically 20 to 30% too narrow, by our tests."], "values": {"mean_charges_e": {"Ca": 1.58, "C": -0.79}, "mean_basin_volumes_Å3": {"Ca": 13.0, "C": 17.4}}, "structure": {"cell": {"a": 3.867, "c": 6.392}, "sites": [["Ca", "2a", 0, 0, 0], ["C", "4e", 0, 0, 0.4021]], "relaxed_in": "r²SCAN", "starting_structure": "a calculated one from the Materials Project"}, "ground_state": {"method": "r²SCAN", "program": "our DFT code", "energy_above_hull_meV_per_atom": 94, "magnetic_order": "none"}, "run_times": {"this_property": ["Our DFT code, r²SCAN single point with Bader charges (3 atoms, 800 k-points): 6 s on 4 vCPUs (Intel Xeon)."]}}